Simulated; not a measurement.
{"formula": "SrAgF5", "space_group": "C2/c", "property": "phonon spectrum", "method": {"name": "harmonic phonons by finite displacements in r²SCAN", "program": "The DFT code for the forces and phonopy 4.13 for the interpolation, with our own scripts for the force constants and sums", "known_error": "In our tests of r²SCAN on magnetic insulators, mostly with a U, the highest optical frequency at Γ, without any longitudinal shift, was typically 1% from the measured one and at worst 35% (17 crystals), and the entropy, which lacks the spins' part, up to 22% too low (4)."}, "notes": ["The force constants are from frozen waves at 8 distinct wavevectors, on a superlattice that is at least 11 Å across.", "Its magnetic state has less symmetry than its space group, as has any distortion that comes with it, which can split modes, and where it makes two kinds of one named point, the softer is listed.", "The LO–TO splitting is from Born charges and ε∞ found by perturbation theory with PBEsol+U, on the crystal as relaxed in PBEsol+U, with a U of 5 eV on Ag, so the longitudinal modes and the highest frequency are less sure than the rest.", "The optical frequencies at Γ are without the shift of the longitudinal modes.", "The sums over the modes are given whether or not the crystal survives to each temperature, and leave out anharmonicity, thermal expansion and the spins' part.", "An instability between the calculated wavevectors could be missed, as could a weak one to a uniform strain.", "The Debye temperature is that of a Debye spectrum with the same mean frequency, and can lie far from the usual one, which rests on the sound waves.", "Wavevectors q are in the reciprocal axes of the conventional cell.", "The remaining notes are on the crystal's structure and ground state.", "r²SCAN can choose the wrong magnetic order, or give one to a crystal that really has none."], "caution": "Some of these results are doubtful; see the notes after them.", "structure": {"cell": {"a": 9.648, "b": 6.857, "c": 8.151, "beta": 115.01}, "sites": [["Ag", "4a", 0, 0, 0], ["Sr", "4e", 0, 0.4555, 0.25], ["F", "4e", 0, 0.0664, 0.25], ["F", "8f", 0.0107, 0.3012, 0.9775], ["F", "8f", 0.2305, 0.0226, 0.6176]], "relaxed_in": "r²SCAN", "starting_structure": "a calculated one from the Alexandria database"}, "values": {"has_imaginary_modes": false, "highest_frequency_cm-1": 563, "optical_frequencies_at_gamma_cm-1": [22, 42, 48, 87, 95, 99, 105, 109, 127, 138, 140, 160, 162, 163, 165, 171, 173, 177, 183, 184, 190, 192, 212, 226, 232, 232, 255, 264, 304, 348, 378, 394, 414, 414, 457, 474, 494, 497, 523], "highest_longitudinal_frequency_at_gamma_cm-1": 562, "frequencies_at_zone_boundary_cm-1": {"q = (1, 0, 0)": [27, 34, 43, 45, 56, 65, 87, 92, 99, 105, 113, 128, 139, 139, 147, 150, 160, 162, 168, 176, 178, 179, 179, 190, 193, 217, 232, 234, 246, 256, 265, 304, 348, 395, 414, 416, 419, 457, 474, 502, 505, 523], "q = (1/2, 1/2, 0)": [29, 45, 54, 62, 64, 69, 84, 92, 93, 94, 112, 130, 132, 138, 143, 151, 156, 159, 161, 171, 177, 190, 199, 205, 209, 216, 225, 234, 245, 256, 272, 288, 350, 362, 375, 446, 460, 464, 475, 477, 496, 543], "q = (0, 0, 1/2)": [34, 34, 54, 54, 63, 63, 85, 85, 101, 101, 118, 118, 134, 134, 161, 161, 165, 165, 172, 172, 177, 177, 192, 192, 209, 209, 212, 212, 247, 247, 294, 294, 384, 384, 414, 414, 442, 442, 468, 468, 520, 520], "q = (1/2, 1/2, 1/2)": [37, 57, 60, 64, 66, 73, 89, 89, 96, 98, 119, 120, 126, 127, 150, 154, 167, 169, 172, 174, 176, 178, 189, 199, 209, 211, 217, 223, 261, 264, 271, 272, 362, 372, 439, 440, 448, 453, 461, 469, 518, 522], "q = (1, 0, 1/2)": [48, 48, 57, 57, 67, 67, 105, 105, 109, 109, 117, 117, 128, 128, 146, 146, 155, 155, 170, 170, 172, 172, 187, 187, 214, 214, 230, 230, 248, 248, 283, 283, 401, 401, 415, 415, 442, 442, 462, 462, 518, 518]}, "dispersion_cm-1": {"(ζ, 0, 0)": {"ζ = 0": [0, 0, 0, 22, 42, 49, 87, 96, 99, 105, 109, 127, 138, 140, 160, 163, 165, 166, 171, 177, 183, 184, 190, 192, 197, 212, 229, 232, 232, 255, 264, 304, 348, 378, 394, 414, 415, 457, 474, 494, 523, 562], "ζ = 1/2*": [11, 23, 34, 45, 49, 68, 86, 93, 96, 100, 112, 124, 129, 146, 157, 162, 162, 163, 175, 176, 177, 178, 182, 184, 212, 221, 225, 232, 233, 256, 265, 302, 352, 392, 398, 413, 415, 474, 475, 483, 500, 557], "ζ = 1": [27, 34, 43, 45, 56, 65, 87, 92, 99, 105, 113, 128, 139, 139, 147, 150, 160, 162, 168, 176, 178, 179, 179, 190, 193, 217, 232, 234, 246, 256, 265, 304, 348, 395, 414, 416, 419, 457, 474, 502, 505, 523]}, "(0, ζ, 0)": {"ζ = 0": [0, 0, 0, 22, 42, 49, 87, 95, 99, 105, 112, 135, 140, 145, 160, 163, 163, 165, 173, 177, 183, 184, 185, 190, 192, 212, 225, 232, 232, 255, 264, 307, 348, 378, 394, 414, 455, 457, 474, 494, 497, 524], "ζ = 1/2*": [39, 41, 48, 52, 61, 65, 90, 94, 94, 98, 117, 125, 134, 137, 141, 155, 157, 165, 165, 172, 179, 180, 188, 189, 208, 218, 233, 242, 245, 255, 274, 288, 349, 367, 373, 442, 448, 465, 475, 503, 504, 522], "ζ = 1": [27, 34, 43, 45, 56, 65, 87, 92, 99, 105, 113, 128, 139, 139, 147, 150, 160, 162, 168, 176, 178, 179, 179, 190, 193, 217, 232, 234, 246, 256, 265, 304, 348, 395, 414, 416, 419, 457, 474, 502, 505, 523]}, "(0, 0, ζ)": {"ζ = 0": [0, 0, 0, 22, 42, 49, 90, 98, 99, 105, 109, 127, 138, 140, 160, 163, 165, 165, 171, 174, 177, 183, 184, 190, 192, 212, 226, 232, 232, 255, 272, 304, 348, 378, 394, 414, 415, 457, 488, 494, 505, 523], "ζ = 1/4*": [24, 29, 36, 39, 58, 59, 77, 94, 98, 106, 115, 122, 124, 152, 161, 161, 164, 166, 167, 173, 179, 179, 185, 196, 196, 207, 221, 223, 239, 253, 280, 302, 376, 380, 397, 414, 415, 459, 472, 490, 511, 523], "ζ = 1/2": [34, 34, 54, 54, 63, 63, 85, 85, 101, 101, 118, 118, 134, 134, 161, 161, 165, 165, 172, 172, 177, 177, 192, 192, 209, 209, 212, 212, 247, 247, 294, 294, 384, 384, 414, 414, 442, 442, 468, 468, 520, 520]}}, "density_of_states": {"bin_width_cm-1": 40, "percent_of_modes": [3, 11, 12, 12, 18, 10, 7, 2, 1, 5, 4, 7, 4, 2, 0]}, "mean_frequency_cm-1": 222, "mean_frequency_by_element_cm-1": {"Ag": 204, "Sr": 137, "F": 242}, "debye_temperature_of_the_mean_frequency_K": 425, "widest_gap_cm-1": 41, "branch_groups": [{"branches": 32, "range_cm-1": [0, 307], "kinetic_energy_percent": {"F": 66, "Sr": 19, "Ag": 16}}, {"branches": 10, "range_cm-1": [348, 563], "kinetic_energy_percent": {"F": 90}}], "zero_point_energy_meV_per_atom": 41.2, "vibrational_free_energy_meV_per_atom": {"50 K": 41, "100 K": 37, "200 K": 20, "298 K": -7, "600 K": -131, "1000 K": -353}, "vibrational_entropy_J_per_K_mol_atoms": {"50 K": 3.8, "100 K": 10.6, "200 K": 22.1, "298 K": 30.5, "600 K": 46.8, "1000 K": 59.3}, "isochoric_heat_capacity_J_per_K_mol_atoms": {"50 K": 6.5, "100 K": 13.3, "200 K": 19.7, "298 K": 22.1, "600 K": 24.2, "1000 K": 24.7}, "isochoric_specific_heat_at_298_K_J_per_g_K": 0.533, "mean_on_site_force_constant_N_per_m": {"Ag": 384, "Sr": 116, "F": 90}, "rms_displacement_along_one_axis_at_298_K_Å": null, "rms_displacement_along_one_axis_at_0_K_Å": null, "rms_displacement_by_axis_at_298_K_Å": null}, "ground_state": {"method": "r²SCAN", "program": "dft", "energy_above_hull_meV_per_atom": 72, "magnetic_order": "antiferromagnetic"}, "notes_on_the_results": {"notes": ["No mode is imaginary at the wavevectors that were calculated. Between them the interpolation dips to 9i cm⁻¹ in a few modes, which is probably its own error. Calculated directly at q = (1/3, 0, 0), where it gave 7i, the lowest mode is 14 cm⁻¹.", "The zone's boundary is listed only where a wave doubles the cell. The softest mode there has 37% of its kinetic energy on Ag, 33% on Sr and 29% on F, and moves the atoms mostly along c.", "The displacements are unsettled and may be far off, and the sums at 50 to 200 K are less sure than the rest, since they rest on the longest waves, which the interpolation makes too soft.", "The forces are those of its calculated antiferromagnetic order at 0 K.", "The dispersion's lines are in the reciprocal axes of the conventional cell, and run from Γ up to the wave that doubles the primitive cell. A point with * is interpolated, which is least sure for the lowest branches, and can make a real mode imaginary. At ζ = 0 the longitudinal modes have their shift for that direction. The moments make some equivalent directions unlike. Each line is only one of those, and its indices don't say which. Here the interpolation may well make the lowest modes too soft.", "The remaining notes are on the crystal's structure and ground state.", "Against the structure on which the magnetic orders were first compared, the lowest one's relaxation strains the crystal by up to 1.3% and shifts atoms by up to 0.04 Å.", "Without a U, the gap in r²SCAN of a compound with moments on an open d shell can be several times too narrow."]}, "run_times": {"this_property": ["r²SCAN single point, 208 runs (spin-polarised): from 55 s (28 atoms, 144 k-points) to 13 min (56 atoms, 72 k-points) on 16 vCPUs, summing to 11 h.", "r²SCAN single point, 21 runs (168 atoms, 30 k-points, spin-polarised): 8.1 to 25 min each on 32 vCPUs, summing to 4.5 h.", "PBEsol+U single point, 3 runs (28 atoms, spin-polarised): from 13 s (24 k-points) to 35 s (100 k-points) on 16 vCPUs (AMD EPYC), summing to 71 s.", "PBEsol+U relaxation (28 atoms, 48 k-points, spin-polarised, 5 steps): 25 s on 16 vCPUs (AMD EPYC).", "PBEsol+U single point with band energies, 3 runs (28 atoms, 100 k-points, spin-polarised): from 27 s (bands at 45 k-points) to 70 s (bands at 188 k-points) on 16 vCPUs, summing to 2.6 min.", "PBEsol+U DFPT permittivity and Born charges with their ground state (28 atoms, 100 k-points, 315-point k-mesh for the density and further k-points of its own for the field's response, spin-polarised): 15 min on 32 vCPUs (Intel Xeon).", "phonopy, phonon spectrum and thermal properties from given force constants (14 atoms): 7 s on 4 vCPUs (AMD EPYC).", "phonopy, phonon density of states from given force constants (14 atoms): 4 s on 4 vCPUs (AMD EPYC).", "phonopy, phonon dispersion from given force constants (14 atoms): 1 s on 4 vCPUs (AMD EPYC).", "Together these used 326 vCPU-hours."]}}